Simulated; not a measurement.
{"formula": "Y3CBiN", "space_group": "P-3m1", "property": "optical response and colour of a metal", "method": {"name": "r²SCAN", "program": "dft", "known_error": "In our tests on 21 metals, its reflectance near 633 nm missed the measured one by 4 percentage points in the median, but by 19 to 28 in copper, TiN and AuAl₂, and in an earlier test by 38 in VN."}, "notes": ["The spectrum is that of independent particles, without local fields or spin–orbit coupling. The free electrons' damping isn't calculated, but taken as 0.1 eV. The transitions between bands are smeared by 0.1 eV, and their lifetimes, which would smooth peaks and dips, are left out.", "A reflectance is a flat surface's at normal incidence, and the colour is that of its mirror reflection in daylight. They and ε are means over polarisations. The film is free-standing and has that mean ε, and the sunlight is AM1.5G. The sphere is far smaller than the wavelength, and a value for a range is a mean over photon energy.", "The lowest plasmon is taken as the first energy at which ε₁ rises through zero with an ε₂ under 2, or under 5 if that zero is sharp. The strongest peak of energy loss can lie far higher. Over 8 eV ε₁ often grazes zero, so the plasmon can be many eV wide, and another zero could have counted. Its energy hasn't been tested against measurement."], "structure": {"cell": {"a": 3.603, "c": 21.348}, "sites": [["Y", "1a", 0, 0, 0], ["Y", "1b", 0, 0, 0.5], ["Y", "2d", "1/3", "2/3", 0.1247], ["Y", "2d", "1/3", "2/3", 0.3715], ["C", "2d", "1/3", "2/3", 0.5746], ["Bi", "2c", 0, 0, 0.2426], ["N", "2d", "1/3", "2/3", 0.9327]], "relaxed_in": "r²SCAN", "starting_structure": "a calculated one from the Open Quantum Materials Database"}, "values": {"unscreened_plasma_energy_of_free_electrons_eV": 3.79, "least_unscreened_plasma_energy_over_polarisations_eV": 0.32, "polarisation_of_plasmon_and_onset": "across c", "lowest_plasmon_eV": 12.87, "interband_onset_eV": null, "reflectance_percent": {"450 nm": 37, "550 nm": 42, "633 nm": 46, "650 nm": 47}, "permittivity_at_633_nm": {"ε1": 1.6, "ε2": 11}, "interband_ε2": {"0.5 eV": 19, "0.75 eV": 32, "1 eV": 26, "1.25 eV": 16, "1.5 eV": 11, "2 eV": 11, "3 eV": 7.3, "5 eV": 7.1}, "colour_CIELAB": {"L*": 71, "a*": 3, "b*": 7, "C*": 8}, "sunlight_absorbed_by_an_opaque_piece_percent": 50, "daylight_through_a_10_nm_film_percent": 42, "width_of_hyperbolic_range_eV": 0.0, "absorption_of_a_small_sphere_in_water_um2_per_um3": {"400 to 700 nm": 23, "700 to 1350 nm": 7.3}, "mean_interband_ε2_from_800_to_2500_nm": 22}, "ground_state": {"method": "r²SCAN", "program": "dft", "energy_above_hull_meV_per_atom": 124, "magnetic_order": "none"}, "notes_on_the_results": {"notes": ["The free electrons' plasma energy is 3.79 eV (4.6 across c and 0.3 along c). The plasmon is given for light polarised across c, where the crystal conducts best. That polarisation's ε₁ first rises through zero at 2.48 eV, but with an ε₂ of 7.6 that is too damped to count as a plasmon. The lowest zero that is sharp, or has little loss, is the plasmon at 12.87 eV.", "Up to 8 eV, the mean ε₂ of the transitions between bands has local peaks of 32 at 0.8 eV and 8.5 at 3.6 eV. For light polarised across c, the ε₂ of the transitions between bands is already over 1 at 0.3 eV, the lowest energy that is looked at, so no onset is given. A clear window, in which it stays under 1 just above the plasmon, is looked for only where the plasmon lies under 5 eV.", "At 633 nm, by axis, ε is −2.9 + 9.8i across c and 10 + 12i along c. Depending on the polarisation, it reflects 49% across c and 40% along c, a contrast of 9 points.", "The absorption of a small sphere of it in water has no strong, clear peak between 0.5 and 5 eV, but rises to 54 μm² per μm³ by 5 eV. The sphere's plasmon needs ε₁ near −3.5 and a small ε₂.", "From 5.27 eV to 7.90 eV, ε₁ is negative for one polarisation and positive for another, and that is the widest of several such stretches. But to count as hyperbolic it has to be larger in size than ε₂ in both, and no such range is 0.05 eV wide. Within that stretch it comes nearest at 5.74 eV, where ε is 1.0 + 4.9i across c and −1.6 + 7.5i along c."]}, "run_times": {"this_property": ["r²SCAN single point with independent-particle optics (12 atoms, 288 k-points, 158 bands, k·p interpolation between the k-points): 3.4 min on 4 vCPUs (Intel Xeon)."]}}